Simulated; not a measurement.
{"material": "ZrO2 with Zn on 6.25% of the cation sites and compensating vacancies on 3.12% of the O sites, stress-free", "wanted": "its permittivity, stiffness and piezoelectric constants", "series": ["ZrO2 with 2 X on cation sites and 2 anion vacancies, in a cell of 32 formula units, stress-free: the element X changes", "Fluorite oxides with 2 Zn on cation sites and 2 anion vacancies, in a cell of 32 formula units, stress-free: the host changes", "ZrO2 with n Zn on cation sites and n anion vacancies, in a cell of 32 formula units, stress-free: the number n changes"], "method": "Plane-wave PAW DFT in our DFT code, at 0 K, in a neutral periodic cell of 32 formula units, Zr30Zn2O62, with a smooth cutoff centred at 570 eV (510 in HSE06). Structures were searched with the learned potential PET-MAD, and relaxed on the forces of r²SCAN+rVV10. The cations are in one fixed quasi-random arrangement. Vacancies and guest anions are on the lowest sites that a search of each stress-free phase found. The search for the tetragonal phase leans against forms in which Hf and Zr lose their eighth bond, so such a form can lie lower. The cell's edges are relaxed and its angles held, but for the monoclinic one. Values in r²SCAN, PBEsol, LDA and HSE06 are each relaxed again in that functional, on its own lattice. Gaps are between the last filled and the first empty level on four k-points that include Γ, after a search for lower electronic states. Optical permittivities and Born charges are by perturbation theory, on k-points that our DFT code refines. The ions' harmonic response, the stiffness and the Berry phases are by finite differences on the k-point (¼, ¼, ¼), and in HSE06 on those four points.", "definitions": "Permittivities are relative and at fixed strain, stiffnesses are at fixed field, and piezoelectric constants are the proper ones. All are those of one domain, with no part from moving walls, hopping defects or a change of phase. Axes 1, 2 and 3 are x, y and z, which lie along or near each cell's a, b and c. In the polar phase a is the long axis, and c points along the polarisation as counted from the fluorite structure. The tetragonal phase has a cell like the fluorite's, and its fourfold axis is that of its largest shift, which is usually a. d33f is along c, with the plane across it clamped. A mean is a third of the trace. The effective polar frequency is that at which one vibration with all the Born charges' strength would give the ions' part of the permittivity. The shifts are means along axis 3, for a field or a strain along it, and linearity is tested only there. Coordinations are Hoppe's effective ones.", "known_errors": ["Mean errors of r²SCAN+rVV10 against measurements at room temperature, with marks that were set beforehand: monoclinic and polar fluorites' static permittivity, 17% on 4 values (mark 25%); bulk yttria-stabilised zirconia's static permittivity, 21% on 4 values (mark 20%) and 44% on 1 change with doping, which misses; doped tetragonal and cubic films' static permittivity, 41% on 6 values (mark 25%), which misses; yttria-stabilised zirconia's optical permittivity, 9% on 1 value (mark 10%).", "For HfO2 and its alloys alone, the sizes were off by these amounts: static permittivity −31 to +145% (8 values).", "For ZrO2 and its alloys alone, the sizes were off by these amounts: static permittivity −11 to +27% (6 values); optical permittivity +9% (1 value).", "Laboratories differ by up to about half on these permittivities. Stiffnesses, piezoelectric constants, strained films and uncompensated vacancies weren't checked against measurements.", "Against denser k-meshes, in one or two doped cells, the semilocal permittivities, stiffnesses and e33 moved by 0.2% at most, and the shears' e by under 2%, but the one k-point splits tetragonal HfO2's two equal principal values by up to 6%.", "In 16 polar cells VASP, along our DFT code's patterns of shifts, differed on average by 2.9% in the ions' part of ε33, 3.7% in e33 and 0.6% in C33.", "In 3 doped hafnias, the standard deviation between two or three quasi-random arrangements was 0 to 2% in the monoclinic phase's mean static permittivity, 1 to 5% in the polar one's, 18 to 39% in the tetragonal one's and 7 to 43% in e33.", "In 5 doped zirconias, the standard deviation between two or three quasi-random arrangements was 0 to 1% in the monoclinic phase's mean static permittivity, 1 to 10% in the polar one's, 2 to 7% in the tetragonal one's and 3 to 32% in e33."], "phases": {"polar orthorhombic (Pca2₁)": {"mean_static_permittivity": {"r²SCAN+rVV10": 26.6, "r²SCAN": 27.2, "PBEsol": 27.5, "LDA": 27.1, "HSE06": 26.1}, "static_permittivity_11_22_33": {"r²SCAN+rVV10": [21.0, 26.4, 32.6], "r²SCAN": [21.4, 27.4, 32.9], "PBEsol": [22.2, 28.1, 32.2], "LDA": [21.3, 26.6, 33.6], "HSE06": [20.7, 26.3, 31.2]}, "mean_optical_permittivity": {"r²SCAN+rVV10": 4.96, "r²SCAN": 4.93, "PBEsol": 5.41, "LDA": 5.39, "HSE06": 4.58}, "e33_C_per_m2": {"r²SCAN+rVV10": -1.02, "r²SCAN": -0.92, "PBEsol": -1.02, "LDA": -1.03, "HSE06": -0.88}, "e31_C_per_m2": {"r²SCAN+rVV10": -0.76, "r²SCAN": -1.29, "PBEsol": -0.82, "LDA": 0.21, "HSE06": -1.41}, "e32_C_per_m2": {"r²SCAN+rVV10": -1.52, "r²SCAN": -1.58, "PBEsol": -1.39, "LDA": -1.25, "HSE06": -1.48}, "e15_C_per_m2": {"r²SCAN+rVV10": 0.0, "r²SCAN": -0.09, "PBEsol": -0.03, "LDA": 0.14, "HSE06": -0.12}, "e24_C_per_m2": {"r²SCAN+rVV10": 0.84, "r²SCAN": 0.8, "PBEsol": 0.85, "LDA": 0.97, "HSE06": 0.71}, "d33_pm_per_V": {"r²SCAN+rVV10": -1.4, "r²SCAN": -0.7, "PBEsol": -1.5, "LDA": -2.3, "HSE06": -0.6}, "d31_pm_per_V": {"r²SCAN+rVV10": -0.4, "r²SCAN": -2.8, "PBEsol": -0.8, "LDA": 3.5, "HSE06": -3.5}, "d32_pm_per_V": {"r²SCAN+rVV10": -3.5, "r²SCAN": -3.2, "PBEsol": -3.1, "LDA": -3.8, "HSE06": -2.7}, "d15_pm_per_V": {"r²SCAN+rVV10": 0.2, "r²SCAN": -1.2, "PBEsol": -0.3, "LDA": 2.6, "HSE06": -1.8}, "d24_pm_per_V": {"r²SCAN+rVV10": 12.9, "r²SCAN": 12.3, "PBEsol": 13.7, "LDA": 16.3, "HSE06": 10.3}, "d33f_pm_per_V": {"r²SCAN+rVV10": -2.66, "r²SCAN": -2.47, "PBEsol": -2.8, "LDA": -2.56, "HSE06": -2.29}, "C11_C22_C33_GPa": {"r²SCAN+rVV10": [326, 367, 373], "r²SCAN": [308, 361, 372], "PBEsol": [317, 351, 358], "LDA": [336, 374, 373], "HSE06": [305, 373, 384]}, "C23_C13_C12_GPa": {"r²SCAN+rVV10": [129, 102, 132], "r²SCAN": [126, 95, 120], "PBEsol": [126, 103, 129], "LDA": [135, 114, 147], "HSE06": [128, 91, 118]}, "C44_C55_C66_GPa": {"r²SCAN+rVV10": [67, 68, 88], "r²SCAN": [66, 63, 84], "PBEsol": [63, 65, 84], "LDA": [63, 69, 89], "HSE06": [70, 63, 85]}, "Hill_bulk_and_shear_moduli_GPa": {"r²SCAN+rVV10": [197, 88], "r²SCAN": [190, 86], "PBEsol": [192, 84], "LDA": [206, 86], "HSE06": [191, 88]}, "gap_eV": {"r²SCAN+rVV10": 3.95, "r²SCAN": 4.03, "PBEsol": 3.55, "LDA": 3.52, "HSE06": 5.2}, "lattice_constants_A": {"r²SCAN+rVV10": [5.244, 5.065, 5.098], "r²SCAN": [5.262, 5.076, 5.111], "PBEsol": [5.233, 5.054, 5.087], "LDA": [5.184, 5.02, 5.047], "HSE06": [5.247, 5.062, 5.097]}, "what_explains_them_in_r²SCAN+rVV10": {"volume_per_cation_site_A3": 33.85, "density_g_per_cm3": 5.916, "by_element": {"Zn": {"coordination": 5.0, "bond_A": 2.078, "bader_charge_e": 1.38, "mean_born_charge_e": 2.47, "shift_against_O_pm_per_MV_per_cm": 1.23, "shift_against_O_pm_per_percent_of_strain": -1.12}, "Zr": {"coordination": 6.6, "bond_A": 2.138, "bader_charge_e": 2.68, "mean_born_charge_e": 5.32, "shift_against_O_pm_per_MV_per_cm": 1.23, "shift_against_O_pm_per_percent_of_strain": -0.8}, "O": {"coordination": 3.4, "bond_A": 2.135, "bader_charge_e": -1.34, "mean_born_charge_e": -2.65}}, "largest_shear_stress_that_the_held_shape_leaves_GPa": 1.7, "anions'_mean_polar_shift_A": 0.239, "vacancies'_and_guest_anions'_sites": [{"what": "anion vacancy", "bonded_sites": ["Zn", "Zr", "Zr"], "nearest_dopant_A": 2.2, "nearest_vacancy_A": 3.0}, {"what": "anion vacancy", "bonded_sites": ["Zn", "Zr", "Zr"], "nearest_dopant_A": 2.0, "nearest_vacancy_A": 3.0}], "effective_polar_frequency_per_cm": 287, "ions'_part_of_the_permittivity_33": {"linear": 27.6, "between fields of ±1 MV/cm": 28.1}, "with_the_ions_clamped": {"e33_C_per_m2": 0.55, "C33_GPa": 422}, "ions'_part_of_e33_C_per_m2": {"linear": -1.57, "between strains of ±0.5%": -1.57}}}, "tetragonal (P4₂/nmc)": {"mean_static_permittivity": {"r²SCAN+rVV10": 40.4, "r²SCAN": 42.9, "PBEsol": 43.0, "LDA": 37.9, "HSE06": 41.1}, "static_permittivity's_principal_values": {"r²SCAN+rVV10": [20.4, 48.6, 52.1], "r²SCAN": [20.2, 49.8, 58.8], "PBEsol": [21.8, 51.5, 55.7], "LDA": [22.0, 43.4, 48.3], "HSE06": [20.1, 45.9, 57.2]}, "mean_optical_permittivity": {"r²SCAN+rVV10": 5.0, "r²SCAN": 4.97, "PBEsol": 5.46, "LDA": 5.47, "HSE06": 4.63}, "Hill_bulk_and_shear_moduli_GPa": {"r²SCAN+rVV10": [174, 64]}, "gap_eV": {"r²SCAN+rVV10": 4.37, "r²SCAN": 4.41, "PBEsol": 3.9, "LDA": 3.87, "HSE06": 5.59}, "lattice_constants_A": {"r²SCAN+rVV10": [5.174, 5.086, 5.08], "r²SCAN": [5.198, 5.099, 5.093], "PBEsol": [5.159, 5.076, 5.07], "LDA": [5.096, 5.035, 5.031], "HSE06": [5.178, 5.083, 5.077]}, "share_of_Hf_and_Zr_with_eight_bonds_of_those_that_vacancies_allow": {"r²SCAN+rVV10": 0.98, "r²SCAN": 0.89, "PBEsol": 0.98, "LDA": 1.0, "HSE06": 0.89}, "what_explains_them_in_r²SCAN+rVV10": {"volume_per_cation_site_A3": 33.42, "density_g_per_cm3": 5.992, "by_element": {"Zn": {"coordination": 3.9, "bond_A": 2.003, "bader_charge_e": 1.38, "mean_born_charge_e": 2.41, "shift_against_O_pm_per_MV_per_cm": 1.92}, "Zr": {"coordination": 6.6, "bond_A": 2.151, "bader_charge_e": 2.69, "mean_born_charge_e": 5.37, "shift_against_O_pm_per_MV_per_cm": 1.87}, "O": {"coordination": 3.4, "bond_A": 2.145, "bader_charge_e": -1.35, "mean_born_charge_e": -2.68}}, "largest_shear_stress_that_the_held_shape_leaves_GPa": 0.6, "anions'_mean_tetragonal_shift_along_a_b_c_A": [0.24, 0.0, 0.04], "vacancies'_and_guest_anions'_sites": [{"what": "anion vacancy", "bonded_sites": ["Zn", "Zr", "Zr", "Zr"], "nearest_dopant_A": 2.1, "nearest_vacancy_A": 5.7}, {"what": "anion vacancy", "bonded_sites": ["Zn", "Zr", "Zr", "Zr"], "nearest_dopant_A": 2.1, "nearest_vacancy_A": 5.7}], "effective_polar_frequency_per_cm": 226, "ions'_part_of_the_permittivity_33": {"linear": 45.6, "between fields of ±1 MV/cm": 45.7}}}, "monoclinic (P2₁/c)": {"mean_static_permittivity": {"r²SCAN+rVV10": 19.2, "r²SCAN": 19.6, "PBEsol": 20.1, "LDA": 19.0, "HSE06": 18.9}, "static_permittivity's_principal_values": {"r²SCAN+rVV10": [16.1, 20.1, 21.3], "r²SCAN": [16.6, 20.5, 21.7], "PBEsol": [16.9, 21.1, 22.3], "LDA": [16.0, 19.8, 21.0], "HSE06": [16.2, 19.7, 20.8]}, "mean_optical_permittivity": {"r²SCAN+rVV10": 4.79, "r²SCAN": 4.75, "PBEsol": 5.2, "LDA": 5.19, "HSE06": 4.42}, "Hill_bulk_and_shear_moduli_GPa": {"r²SCAN+rVV10": [175, 85]}, "gap_eV": {"r²SCAN+rVV10": 3.84, "r²SCAN": 3.9, "PBEsol": 3.45, "LDA": 3.39, "HSE06": 5.07}, "lattice_constants_A": {"r²SCAN+rVV10": [5.3, 5.142, 5.205], "r²SCAN": [5.33, 5.163, 5.204], "PBEsol": [5.298, 5.138, 5.19], "LDA": [5.245, 5.095, 5.157], "HSE06": [5.321, 5.158, 5.181]}, "what_explains_them_in_r²SCAN+rVV10": {"angles_deg": [90.0, 90.0, 99.3], "volume_per_cation_site_A3": 34.98, "density_g_per_cm3": 5.725, "by_element": {"Zn": {"coordination": 5.2, "bond_A": 2.076, "bader_charge_e": 1.38, "mean_born_charge_e": 2.43, "shift_against_O_pm_per_MV_per_cm": 0.76}, "Zr": {"coordination": 6.6, "bond_A": 2.135, "bader_charge_e": 2.68, "mean_born_charge_e": 5.24, "shift_against_O_pm_per_MV_per_cm": 0.57}, "O": {"coordination": 3.4, "bond_A": 2.133, "bader_charge_e": -1.34, "mean_born_charge_e": -2.62}}, "largest_shear_stress_that_the_held_shape_leaves_GPa": 0.4, "vacancies'_and_guest_anions'_sites": [{"what": "anion vacancy", "bonded_sites": ["Zn", "Zr", "Zr"], "nearest_dopant_A": 2.1, "nearest_vacancy_A": 2.9}, {"what": "anion vacancy", "bonded_sites": ["Zn", "Zr", "Zr"], "nearest_dopant_A": 2.0, "nearest_vacancy_A": 2.9}], "effective_polar_frequency_per_cm": 346, "ions'_part_of_the_permittivity_33": {"linear": 15.3, "between fields of ±1 MV/cm": 15.3}}}}, "changes": {"from": "ZrO2, stress-free", "the polar phase's mean static permittivity": {"r²SCAN+rVV10": 1.6, "r²SCAN": 1.4, "PBEsol": 1.1, "LDA": 2.6, "HSE06": 1.3, "methods_agree_on_the_sign": "yes"}, "the polar phase's e33, in C/m²": {"r²SCAN+rVV10": 0.64, "r²SCAN": 0.56, "PBEsol": 0.54, "LDA": 0.75, "HSE06": 0.53, "methods_agree_on_the_sign": "yes"}, "the polar phase's d33 with its plane clamped, in pm/V": {"r²SCAN+rVV10": 1.77, "r²SCAN": 1.43, "PBEsol": 1.49, "LDA": 2.2, "HSE06": 1.27, "methods_agree_on_the_sign": "yes"}, "the tetragonal phase's mean static permittivity": {"r²SCAN+rVV10": -8.3, "r²SCAN": -13.9, "PBEsol": -8.5, "LDA": -2.3, "HSE06": -11.2, "methods_agree_on_the_sign": "yes"}, "the monoclinic phase's mean static permittivity": {"r²SCAN+rVV10": -0.6, "r²SCAN": -0.5, "PBEsol": -0.5, "LDA": -0.5, "HSE06": -0.3, "methods_agree_on_the_sign": "yes"}}, "r²SCAN+rVV10_structure_of_the_polar_phase": {"cell_A": [[10.489, 0.0, 0.0], [0.0, 10.13, 0.0], [0.0, 0.0, 10.196]], "fractional_positions": {"Zn": "0.9833 0.0116 0.9775; 0.7729 0.4619 0.7589", "Zr": "0.9805 0.9921 0.5065; 0.0078 0.7573 0.7617; 0.0119 0.7613 0.2508; 0.9809 0.4891 0.9967; 0.0030 0.4846 0.4907; 0.0159 0.2590 0.7456; 0.0173 0.2486 0.2406; 0.7640 0.9877 0.7506; 0.7707 0.0002 0.2432; 0.7484 0.7641 0.0139; 0.7239 0.7781 0.4893; 0.7664 0.4920 0.2554; 0.7368 0.2575 0.0044; 0.7384 0.2616 0.5017; 0.4889 0.9909 0.9945; 0.4787 0.9996 0.5005; 0.4968 0.7598 0.7383; 0.5113 0.7555 0.2455; 0.4886 0.4885 0.0054; 0.4919 0.4921 0.5081; 0.5184 0.2596 0.7534; 0.5172 0.2587 0.2537; 0.2561 0.9906 0.7576; 0.2655 0.9896 0.2464; 0.2311 0.7586 0.0037; 0.2262 0.7588 0.5033; 0.2678 0.4906 0.7540; 0.2673 0.4905 0.2503; 0.2330 0.2554 0.0010; 0.2390 0.2544 0.4967", "O": "0.8602 0.8571 0.8746; 0.8718 0.8399 0.6230; 0.8622 0.8660 0.3747; 0.8817 0.8518 0.1309; 0.8957 0.5984 0.8289; 0.9166 0.6049 0.3520; 0.8210 0.5929 0.0855; 0.8748 0.3364 0.8777; 0.8914 0.3753 0.6183; 0.8690 0.3578 0.3730; 0.8853 0.3611 0.1261; 0.9349 0.0836 0.7903; 0.8097 0.0865 0.5675; 0.9352 0.0924 0.3262; 0.8239 0.0955 0.0736; 0.6156 0.8563 0.8689; 0.6214 0.9006 0.6210; 0.6104 0.8955 0.3719; 0.6373 0.8964 0.1215; 0.5992 0.6488 0.5928; 0.6760 0.6591 0.3288; 0.5768 0.6550 0.0720; 0.6170 0.3901 0.8816; 0.6428 0.3911 0.6319; 0.6185 0.3963 0.3806; 0.6352 0.3922 0.1313; 0.6770 0.1452 0.8324; 0.5643 0.1650 0.5695; 0.6847 0.1633 0.3220; 0.5677 0.1560 0.0762; 0.3601 0.8543 0.8726; 0.3748 0.8606 0.6224; 0.3598 0.8541 0.3734; 0.3914 0.8583 0.1200; 0.4420 0.5923 0.8283; 0.3327 0.6053 0.5866; 0.4318 0.5940 0.3309; 0.3237 0.5954 0.0812; 0.3673 0.3570 0.8761; 0.3907 0.3604 0.6270; 0.3697 0.3596 0.3781; 0.3850 0.3542 0.1273; 0.4334 0.0859 0.8172; 0.3119 0.0900 0.5740; 0.4327 0.0926 0.3236; 0.3210 0.0867 0.0661; 0.1128 0.8931 0.8832; 0.1246 0.8915 0.6312; 0.1103 0.8907 0.3820; 0.1449 0.8754 0.1397; 0.1736 0.6533 0.8288; 0.0609 0.6511 0.5860; 0.1717 0.6447 0.3394; 0.0663 0.6511 0.0783; 0.1159 0.3975 0.8707; 0.1468 0.3924 0.6207; 0.1192 0.3859 0.3681; 0.1367 0.3939 0.1215; 0.1829 0.1635 0.8185; 0.0641 0.1646 0.5617; 0.1872 0.1571 0.3179; 0.0729 0.1563 0.0702"}}, "run_times": ["one phase's search with PET-MAD, and its r²SCAN+rVV10 relaxations in our DFT code, 6 runs (94 atoms): 545 to 3,221 s each on 8 vCPUs (AMD EPYC).", "r²SCAN+rVV10 relaxations and responses to fields and strains, for 3 phases, in our DFT code (94 atoms): 2,697 s on 16 vCPUs (AMD EPYC).", "the phases relaxed again in r²SCAN, in our DFT code, with steps from PET-MAD (94 atoms): 162 s on 8 vCPUs (AMD EPYC).", "r²SCAN relaxations and responses to fields and strains, for 3 phases, in our DFT code (94 atoms): 1,559 s on 16 vCPUs (AMD EPYC).", "the phases relaxed again in PBEsol, in our DFT code, with steps from PET-MAD (94 atoms): 157 s on 8 vCPUs (AMD EPYC).", "PBEsol relaxations and responses to fields and strains, for 3 phases, in our DFT code (94 atoms): 1,063 s on 16 vCPUs (AMD EPYC).", "the phases relaxed again in LDA, in our DFT code, with steps from PET-MAD (94 atoms): 144 s on 8 vCPUs (AMD EPYC).", "LDA relaxations and responses to fields and strains, for 3 phases, in our DFT code (94 atoms): 1,030 s on 16 vCPUs (AMD EPYC).", "HSE06 relaxations and responses to fields and strains, for 3 phases, in our DFT code (94 atoms): 337 s on one H200."]}